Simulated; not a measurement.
{"formula": "Al3O3N", "space_group": "R-3m", "property": "point defect", "of": {"defect": "Al vacancy", "site": ["Al", "3a", 0, 0, 0]}, "method": {"name": "HSE06 supercell at one k-point, with the atoms held where r²SCAN left them after a search in PBEsol, and corrected for its size", "program": "VASP 6.6.1, with our DFT code for the band gap and the permittivities, and pydefect 0.10.1 for the correction", "known_error": "This sort of defect wasn't checked systematically, but donors' levels deeper than 0.1 eV were 0.3 eV from measured ones on average, and anion vacancies' 0.5 eV; it binds localised holes less deeply than our study in r²SCAN, by up to 2 eV in the widest gaps."}, "notes": ["At a charge of −1 or above, the vacancy's holes can bond the anions around it in many ways. So further starting structures brought those anions together, or moved one towards the empty site. The most promising new structures, if any, were also relaxed in r²SCAN, and count where it finds them clearly lower. A still lower one isn't ruled out.", "The remaining notes are on the crystal's structure and ground state.", "The gap in r²SCAN is typically 20 to 30% too narrow, by our tests."], "caution": "Some of these results are doubtful; see the notes after them.", "values": {"host_band_gap_eV": 5.85, "stable_charges": null, "transition_levels": [{"charges": "0/-1", "above_valence_band_eV": null, "below_conduction_band_eV": null}, {"charges": "-1/-2", "above_valence_band_eV": null, "below_conduction_band_eV": null}, {"charges": "-2/-3", "above_valence_band_eV": 1.77, "below_conduction_band_eV": 4.08}]}, "structure": {"cell": {"a": 5.617, "c": 13.954}, "sites": [["Al", "3a", 0, 0, 0], ["Al", "6c", 0, 0, 0.3675], ["Al", "9d", 0.5, 0, 0.5], ["O", "18h", 0.1579, 0.8421, 0.0826], ["N", "6c", 0, 0, 0.2376]], "relaxed_in": "r²SCAN", "starting_structure": "a calculated one from the Materials Project"}, "ground_state": {"method": "r²SCAN", "program": "our DFT code", "energy_above_hull_meV_per_atom": 57, "magnetic_order": "none"}, "notes_on_the_results": {"notes": ["Charges from +1 to −3 were calculated, in a supercell of 84 atoms whose images lie 9.8 Å apart. There, at one mean-value k-point, away from Γ, VASP relaxed 27 defect structures with PBEsol, and then, with r²SCAN, the best at each charge that the defect held. A relaxation stops, often at its first step in the second functional, once it is predicted to gain under 4 meV more in the first or 8 meV in the second, and that gain is counted. One that runs out of steps may have up to 50 meV left. The size correction (after Kumagai and Oba) uses a static permittivity of 9.6 to 10.2 by axis. Of three sites it is on the one that is lowest at a charge of −3, by 1.96 and 2.72 eV in PBEsol. Its other charges were started only there, and on another site its levels may differ.", "VASP then ran HSE06 on two of the defect's structures and on the perfect cell, with the atoms held. Those are the states that were stable in r²SCAN or might become so, and the hybrid hasn't tested any other charge. The valence-band top is the perfect cell's highest level, moved by r²SCAN's step from its k-point to the true top, and the gap of 5.9 eV is HSE06's by our DFT code.", "As the Fermi level rises through the gap, the defect's charge seems to go from 0 to −1, then −2, then −3. (0/−1) isn't settled: at a charge of 0, a further hole may well be held like the one before it, but this method can't show by how much. (−1/−2) isn't settled: at a charge of −1, a further hole may well be held like the one before it, but this method can't show by how much. (−2/−3) lies 1.77 eV above the valence-band top and 4.08 eV below the conduction-band bottom. It isn't known whether the defect can turn positive.", "Counting from the valence-band top, the study from r²SCAN's energies, in the same gap, has (0/−1) not settled; (−1/−2) not settled; (−2/−3) at 2.36 eV. That study's energy at a charge of −2 isn't plain r²SCAN's, whose self-interaction tends to spread a carrier. The trapped hole's energy is taken from its orbital, as calculated in the same structure without that carrier. Not all of that study's levels are settled.", "At a charge of −3, its 6 nearest O (at first 1.92 Å away) move about 0.25 Å outwards. At a charge of −2, with one unpaired electron and 70% of the atoms' spin on one N, its 6 nearest O (at first 1.92 Å away) move about 0.25 Å outwards.", "With self-interaction taken out, the study in r²SCAN traps a hole 2.36 eV from the valence-band top, at a charge of −2. Methods can differ by half an eV or more on such a carrier, even on one structure.", "The study in r²SCAN has these doubts, which the hybrid hasn't tested. With the Fermi level at the valence-band top, N on Al's site and a distant vacancy of N together cost 4.1 eV less, so there this vacancy may turn into such a pair.", "HSE06 often makes so wide a gap too narrow, by a few tenths of an eV or, in the widest, by over 2 eV, so levels may lie further from one edge or both than is given, and one just inside the true gap may be missed.", "Another form of this crystal is 4 meV per atom lower, so this one may be unstable to a distortion that this supercell can't hold."]}, "run_times": {"this_property": ["Our DFT code, r²SCAN single point (14 atoms, 4×4×4 k-mesh): 5 s on 4 vCPUs (AMD EPYC).", "Our DFT code, HSE06 single point (14 atoms, 50 k-points): 9 s on 16 vCPUs (AMD EPYC).", "Our DFT code, r²SCAN single point with band energies (14 atoms, 5×5×5 k-mesh, bands at 4 k-points): 9 s on 4 vCPUs (AMD EPYC).", "Our DFT code, r²SCAN DFPT Γ-point phonons, permittivity and Born charges with their ground state (14 atoms, 4×4×4 k-mesh, further k-points of its own for the field's response): 13 s on 16 vCPUs (AMD EPYC).", "pydefect, finite-size charge corrections, 37 runs: 2 to 9 s each on 4 vCPUs, summing to 2.9 min.", "Its runs, timed or not, include those on the perfect crystal, and the semilocal search for the defect's structures."]}}